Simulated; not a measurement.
{"material": "AuGa₂ on Si(111)", "family": "metallic compounds on silicon and germanium", "design": {"semiconductor": "Si", "face": "(111)", "contact": "AuGa2"}, "name": "AuGa₂ on Si(111)", "semiconductor": "Si", "semiconductor_face": "(111)", "contact": "AuGa2", "contact_structure": "fluorite type", "contact_space_group": "Fm-3m", "spin": "none, so any magnetic order is left out", "terminating_element": null, "segregated_element": null, "method": "Periodic cells of alternating semiconductor and contact, each with two interfaces and its own orientation of the contact, which takes the strain. The learned potential PET-MAD chose each cell's endings and arrangement. Our DFT code then relaxed all but the semiconductor's middle in r²SCAN (PAW, 480 eV). A barrier joins r²SCAN's Fermi level to the bulk's HSE06 band edges through the electrostatic potential in that middle, with spin–orbit coupling in the valence edge. It and the interface energy are means of the cell's two interfaces. The interface energy is against the bulk semiconductor and the strained contact, whose strain energy is the learned potential's, at the chemical potentials given, which are in the middle of any range that is left free, and against the pure element for any added atoms. That with no reservoir has each cell at the potentials that favour it least, of those that the two crystals allow. A relaxation has settled once its forces are under 0.12 eV/Å and the next step promises under 0.03 eV, or once they are under 0.35 eV/Å and two steps have gained under 0.03 eV.", "check_against_measurements": {"summary": "This method failed its comparison with measurements on such contacts. Against published barriers of 12 compound contacts on Si and Ge, half of them sputtered nitrides and most with one reading, it was 0.30 eV off (root mean square). The difference between two contacts was 0.36 eV off, which is worse than the 0.26 eV of predicting none, and had the right sign in only 7 of 18 pairs that differ by 0.2 eV or more. Three of the nitrides, including the worst miss, had an amorphous layer at the interface, which the calculation lacks, but it fails without them too. SiGe and interface energies are unchecked. So these values are this method's, and aren't known to be a real contact's.", "properties": {}}, "notes": ["with one cell, the barrier is that of the arrangement found, and another search could give a different one", "every interface is clean and at 0 K; the search lets the outer 3 to 4 Å of each crystal mix, which for a reactive metal can take up most or all of the contact, as that may be only 11 Å thick", "the search is short and can miss the lowest arrangement, and the barriers have no image lowering or band bending", "the k-mesh is shifted to leave out the zone's centre, so states at a band's very edge aren't sampled; a negative barrier means that the Fermi level lies in the band, and its size is rough", "VASP supplied the band edges' small steps from the k-mesh to the true extrema, and the spin–orbit shift"], "electron_barrier_eV": 0.66, "hole_barrier_eV": 0.46, "hse06_band_gap_eV": 1.12, "interface_energy_J_per_m2": 0.58, "interface_energy_with_no_reservoir_J_per_m2": 0.58, "values_are": "means over the cells", "cells_without_a_result": 0, "barrier_standard_error_eV": 0.14, "barrier_standard_error_is": "from the 0.14 eV by which such a contact's cells usually scatter", "chemical_potentials_against_the_elements_eV": {"Si": 0.0, "Au": -0.34, "Ga": -0.17}, "cells": [{"contact_face": "(111)", "contact_strains_percent": [3.0, 3.0], "area_angstrom2": 51.3, "formula": "Au12Ga24Si64", "electron_barrier_eV": 0.66, "hole_barrier_eV": 0.46, "interface_energy_J_per_m2": 0.58, "k_mesh": [4, 4, 1], "largest_force_eV_per_angstrom": 0.033, "relaxation_settled": true, "thickest_mixed_layer_angstrom": 0.0, "contact_atoms": 36, "contact_atoms_over_3.6_angstrom_from_the_semiconductors": 28, "structure_from_the_learned_potential": {"lattice_angstrom": [[7.693, 0.0, 0.0], [-3.846, 6.662, 0.0], [0.007, 0.005, 38.987]], "species": ["Ga", "Ga", "Ga", "Au", "Au", "Au", "Ga", "Ga", "Ga", "Si", "Si", "Si", "Si", "Si", "Si", "Si", "Si", "Si", "Si", "Si", "Si", "Si", "Si", "Si", "Si", "Si", "Si", "Si", "Si", "Si", "Si", "Si", "Si", "Si", "Si", "Si", "Si", "Si", "Si", "Si", "Si", "Si", "Si", "Si", "Si", "Si", "Si", "Si", "Si", "Si", "Si", "Si", "Si", "Si", "Si", "Si", "Si", "Si", "Si", "Si", "Si", "Si", "Si", "Si", "Si", "Si", "Si", "Si", "Si", "Si", "Si", "Si", "Si", "Ga", "Ga", "Ga", "Au", "Au", "Au", "Ga", "Ga", "Ga", "Ga", "Ga", "Ga", "Au", "Au", "Au", "Ga", "Ga", "Ga", "Ga", "Ga", "Ga", "Au", "Au", "Au", "Ga", "Ga", "Ga"], "cartesian_positions_angstrom": [[2.453, 2.231, -15.106], [6.486, 0.105, -15.102], [-1.223, 4.333, -15.106], [0.006, 6.662, -14.663], [3.853, 4.443, -14.608], [0.012, 2.222, -13.967], [-2.447, 6.49, -13.688], [1.383, 4.626, -13.688], [4.931, 2.21, -13.69], [0.013, 2.225, -11.505], [-1.978, 5.679, -11.397], [1.858, 5.436, -11.396], [3.999, 2.214, -11.396], [-1.845, 3.424, -10.626], [3.745, 6.679, -10.627], [1.98, 3.23, -10.625], [0.01, 6.662, -10.594], [-1.89, 3.372, -8.258], [3.804, 6.668, -8.26], [1.952, 3.288, -8.258], [0.006, 6.663, -8.238], [3.852, 4.444, -7.471], [5.76, 1.143, -7.46], [1.91, 1.08, -7.459], [0.043, 4.44, -7.461], [1.923, 1.11, -5.104], [0.0, 4.442, -5.104], [5.77, 1.11, -5.104], [3.846, 4.442, -5.104], [3.846, 2.221, -4.318], [1.923, 5.552, -4.318], [0.0, 2.221, -4.318], [-1.923, 5.552, -4.318], [3.846, 2.221, -1.963], [1.923, 5.552, -1.963], [0.0, 2.221, -1.963], [-1.923, 5.552, -1.963], [-1.923, 3.331, -1.178], [-3.846, 6.662, -1.178], [1.923, 3.331, -1.178], [0.0, 6.662, -1.178], [-1.923, 3.331, 1.178], [-3.846, 6.662, 1.178], [1.923, 3.331, 1.178], [0.0, 6.662, 1.178], [0.0, 4.442, 1.963], [1.923, 1.11, 1.963], [3.846, 4.442, 1.963], [5.77, 1.11, 1.963], [0.0, 4.442, 4.318], [1.923, 1.11, 4.318], [3.846, 4.442, 4.318], [5.77, 1.11, 4.318], [1.923, 5.552, 5.104], [3.846, 2.221, 5.104], [-1.923, 5.552, 5.104], [0.0, 2.221, 5.104], [3.805, 2.221, 7.46], [1.937, 5.581, 7.46], [-1.914, 5.518, 7.46], [-0.006, 2.219, 7.473], [-0.007, 6.66, 8.236], [1.897, 3.373, 8.259], [5.735, 3.289, 8.26], [-3.804, 6.656, 8.261], [3.834, -0.003, 10.593], [1.87, 3.434, 10.627], [5.691, 3.238, 10.628], [-3.747, 6.645, 10.628], [1.987, 1.228, 11.393], [-0.152, 4.445, 11.393], [5.821, 0.981, 11.395], [3.837, 4.439, 11.514], [-1.095, 4.443, 13.682], [2.453, 2.035, 13.685], [6.284, 0.162, 13.684], [3.834, 4.435, 13.974], [-0.018, 2.214, 14.606], [-0.02, 6.651, 14.662], [-2.648, 6.557, 15.104], [5.059, 2.318, 15.101], [1.388, 4.425, 15.103], [0.019, 2.227, 17.192], [3.856, 4.445, 16.762], [3.865, 0.01, 17.236], [1.364, 4.448, 17.744], [1.267, -0.054, 17.745], [5.114, 2.287, 17.743], [6.427, 0.011, 18.607], [2.574, 2.223, 18.606], [-1.26, 4.443, 18.606], [1.307, 4.454, 20.378], [1.302, 0.004, 20.378], [5.147, 2.233, 20.377], [6.466, 0.064, 21.244], [2.52, 2.231, 21.241], [-1.228, 4.395, 21.244], [0.018, 2.228, 22.221], [3.867, 4.45, 21.79], [3.868, 0.011, 21.747]]}, "structure_relaxed_in_r2scan": {"lattice_angstrom": [[7.693, 0.0, 0.0], [-3.846, 6.662, 0.0], [0.033, -0.049, 38.972]], "species": ["Ga", "Ga", "Ga", "Au", "Au", "Au", "Ga", "Ga", "Ga", "Si", "Si", "Si", "Si", "Si", "Si", "Si", "Si", "Si", "Si", "Si", "Si", "Si", "Si", "Si", "Si", "Si", "Si", "Si", "Si", "Si", "Si", "Si", "Si", "Si", "Si", "Si", "Si", "Si", "Si", "Si", "Si", "Si", "Si", "Si", "Si", "Si", "Si", "Si", "Si", "Si", "Si", "Si", "Si", "Si", "Si", "Si", "Si", "Si", "Si", "Si", "Si", "Si", "Si", "Si", "Si", "Si", "Si", "Si", "Si", "Si", "Si", "Si", "Si", "Ga", "Ga", "Ga", "Au", "Au", "Au", "Ga", "Ga", "Ga", "Ga", "Ga", "Ga", "Au", "Au", "Au", "Ga", "Ga", "Ga", "Ga", "Ga", "Ga", "Au", "Au", "Au", "Ga", "Ga", "Ga"], "cartesian_positions_angstrom": [[2.441, 2.228, -15.124], [6.506, 0.107, -15.062], [-1.204, 4.336, -15.123], [0.029, 6.664, -14.655], [3.858, 4.424, -14.566], [0.016, 2.225, -13.948], [-2.426, 6.481, -13.694], [1.355, 4.596, -13.673], [4.941, 2.201, -13.688], [0.01, 2.227, -11.468], [-1.99, 5.67, -11.386], [1.858, 5.427, -11.388], [4.003, 2.214, -11.39], [-1.85, 3.421, -10.617], [3.739, 6.674, -10.628], [1.981, 3.229, -10.618], [0.005, 6.66, -10.609], [-1.892, 3.373, -8.252], [3.799, 6.668, -8.258], [1.957, 3.283, -8.254], [0.005, 6.66, -8.246], [3.85, 4.444, -7.47], [5.754, 1.145, -7.463], [1.906, 1.078, -7.464], [0.043, 4.439, -7.465], [1.923, 1.11, -5.104], [0.0, 4.442, -5.104], [5.77, 1.11, -5.104], [3.846, 4.442, -5.104], [3.846, 2.221, -4.318], [1.923, 5.552, -4.318], [0.0, 2.221, -4.318], [-1.923, 5.552, -4.318], [3.846, 2.221, -1.963], [1.923, 5.552, -1.963], [0.0, 2.221, -1.963], [-1.923, 5.552, -1.963], [-1.923, 3.331, -1.178], [-3.846, 6.662, -1.178], [1.923, 3.331, -1.178], [0.0, 6.662, -1.178], [-1.923, 3.331, 1.178], [-3.846, 6.662, 1.178], [1.923, 3.331, 1.178], [0.0, 6.662, 1.178], [0.0, 4.442, 1.963], [1.923, 1.11, 1.963], [3.846, 4.442, 1.963], [5.77, 1.11, 1.963], [0.0, 4.442, 4.318], [1.923, 1.11, 4.318], [3.846, 4.442, 4.318], [5.77, 1.11, 4.318], [1.923, 5.552, 5.104], [3.846, 2.221, 5.104], [-1.923, 5.552, 5.104], [0.0, 2.221, 5.104], [3.802, 2.222, 7.464], [1.939, 5.583, 7.465], [-1.91, 5.516, 7.463], [-0.005, 2.217, 7.47], [-0.007, 6.662, 8.244], [1.888, 3.378, 8.252], [5.736, 3.288, 8.25], [-3.8, 6.656, 8.258], [3.839, -0.003, 10.607], [1.866, 3.432, 10.616], [5.694, 3.237, 10.614], [-3.74, 6.649, 10.627], [1.987, 1.233, 11.386], [-0.159, 4.443, 11.388], [5.833, 0.989, 11.385], [3.837, 4.434, 11.467], [-1.102, 4.458, 13.686], [2.485, 2.064, 13.674], [6.264, 0.181, 13.694], [3.824, 4.435, 13.947], [-0.02, 2.233, 14.566], [-0.037, 6.653, 14.655], [-2.666, 6.556, 15.057], [5.041, 2.326, 15.128], [1.401, 4.432, 15.124], [0.027, 2.26, 17.171], [3.873, 4.446, 16.716], [3.873, 0.036, 17.231], [1.387, 4.47, 17.749], [1.249, -0.052, 17.695], [5.121, 2.308, 17.755], [6.444, 0.017, 18.598], [2.573, 2.227, 18.597], [-1.256, 4.468, 18.596], [1.309, 4.446, 20.376], [1.287, -0.007, 20.372], [5.142, 2.205, 20.38], [6.482, 0.062, 21.273], [2.495, 2.206, 21.223], [-1.236, 4.368, 21.221], [0.008, 2.214, 22.257], [3.856, 4.415, 21.801], [3.858, -0.018, 21.741]]}}], "run_times": ["structure search with the learned potential PET-MAD (100 atoms): 518 s on 16 vCPUs (AMD EPYC).", "r²SCAN relaxation in our DFT code (100 atoms): 50 s on 16 vCPUs (AMD EPYC).", "r²SCAN single point in our DFT code (100 atoms): 386 s on 16 vCPUs (Intel Xeon)."]}